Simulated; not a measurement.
{"formula": "CuAu5Zn6", "space_group": "Immm", "property": "optical response and colour of a metal", "method": {"name": "r²SCAN", "program": "dft", "known_error": "In our tests on 21 metals, its reflectance near 633 nm missed the measured one by 4 percentage points in the median, but by 19 to 28 in copper, TiN and AuAl₂, and in an earlier test by 38 in VN."}, "notes": ["The spectrum is that of independent particles, without local fields or spin–orbit coupling. The free electrons' damping isn't calculated, but taken as 0.1 eV. The transitions between bands are smeared by 0.1 eV, and their lifetimes, which would smooth peaks and dips, are left out.", "A reflectance is a flat surface's at normal incidence, and the colour is that of its mirror reflection in daylight. They and ε are means over polarisations. The film is free-standing and has that mean ε, and the sunlight is AM1.5G. The sphere is far smaller than the wavelength, and a value for a range is a mean over photon energy. The dip is the lowest clear local minimum from 390 to 750 nm, and its place is only rough.", "r²SCAN puts the filled d bands of Au too high, so any transitions from them begin too low, in a true metal by some tenths of an eV.", "The lowest plasmon is taken as the first energy at which ε₁ rises through zero with an ε₂ under 2, or under 5 if that zero is sharp. The strongest peak of energy loss can lie far higher. Over 8 eV ε₁ often grazes zero, so the plasmon can be many eV wide, and another zero could have counted. Its energy hasn't been tested against measurement."], "structure": {"cell": {"a": 4.317, "b": 6.487, "c": 12.985}, "sites": [["Cu", "2a", 0, 0, 0], ["Au", "2d", 0.5, 0, 0.5], ["Au", "4i", 0, 0, 0.33], ["Au", "4j", 0.5, 0, 0.1628], ["Zn", "4h", 0, 0.2558, 0.5], ["Zn", "8l", 0, 0.2456, 0.1619]], "relaxed_in": "r²SCAN", "starting_structure": "a calculated one from the Alexandria database"}, "values": {"unscreened_plasma_energy_of_free_electrons_eV": 8.4, "least_unscreened_plasma_energy_over_polarisations_eV": 8.17, "polarisation_of_plasmon_and_onset": "none, as they are those of the mean ε", "lowest_plasmon_eV": 11.7, "interband_onset_eV": null, "reflectance_percent": {"450 nm": 61, "550 nm": 66, "633 nm": 72, "650 nm": 75}, "permittivity_at_633_nm": {"ε1": -12, "ε2": 10}, "dip_in_reflectance": {"wavelength_nm": 430, "reflectance_percent": 61}, "interband_ε2": {"0.5 eV": 68, "0.75 eV": 27, "1 eV": 11, "1.25 eV": 6.0, "1.5 eV": 4.5, "2 eV": 9.8, "3 eV": 11, "5 eV": 3.7}, "plasmonic_quality_−ε1/ε2_at_633_nm": 1.2, "colour_CIELAB": {"L*": 85, "a*": 3, "b*": 4, "C*": 5}, "sunlight_absorbed_by_an_opaque_piece_percent": 19, "daylight_through_a_10_nm_film_percent": 31, "width_of_hyperbolic_range_eV": 0.0, "absorption_of_a_small_sphere_in_water_um2_per_um3": {"400 to 700 nm": 18, "700 to 1350 nm": 1.2}, "mean_interband_ε2_from_800_to_2500_nm": 18}, "ground_state": {"method": "r²SCAN", "program": "dft", "energy_above_hull_meV_per_atom": 19, "magnetic_order": "none"}, "notes_on_the_results": {"notes": ["The free electrons' plasma energy is 8.40 eV (8.3 along a, 8.7 along b and 8.2 along c). The mean ε₁ first rises through zero at 6.95 eV, but with an ε₂ of 3.2 that is too damped to count as a plasmon. With such a loss a zero counts only if its width is under a fifth of its energy, and this one's width is more than that energy. The lowest zero that is sharp, or has little loss, is the plasmon at 11.70 eV.", "Up to 8 eV, the mean ε₂ of the transitions between bands has a local peak of 11 at 2.6 eV. It is already over 1 at 0.3 eV, the lowest energy that is looked at, so no onset is given. A clear window, in which it stays under 1 just above the plasmon, is looked for only where the plasmon lies under 5 eV.", "At 633 nm, depending on the polarisation, it reflects 74% along a, 68% along b and 74% along c, a contrast of 6 points.", "The absorption of a small sphere of it in water has no strong, clear peak between 0.5 and 5 eV, but rises to 125 μm² per μm³ by 5 eV. The sphere's plasmon needs ε₁ near −3.5 and a small ε₂.", "From 6.89 eV to 7.01 eV, ε₁ is negative for one polarisation and positive for another. But to count as hyperbolic it has to be larger in size than ε₂ in both, and no such range is 0.05 eV wide. Within that stretch it comes nearest at 6.96 eV, where ε is 0.02 + 3.3i along a, −0.05 + 3.2i along b and 0.05 + 3.3i along c."]}, "run_times": {"this_property": ["r²SCAN single point with independent-particle optics (12 atoms, 320 k-points, 160-point k-mesh for the optics, 151 bands, k·p interpolation between the k-points): 2.5 min on 4 vCPUs (AMD EPYC)."]}}